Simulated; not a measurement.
{"formula": "Cu3Ag2Au4", "space_group": "C2/m", "property": "relaxed structure and formation energy", "method": {"name": "r²SCAN", "program": "dft", "known_error": "On alloys and other crystals with few anions or none in our tests, it missed measured formation enthalpies by 0.05 eV per atom and volumes by 1.5% on average. Its competing phases and elements may have used any of our builds. Put on one zero, their energies agreed within 0.13 meV per atom in nine of ten, but about one magnetic run in fifty ended in another state."}, "notes": ["A learned potential took the relaxation's first steps, and DFT finished it. No distortion of lower symmetry was looked for, except any that an order of spins or orbitals brings, so the crystal may be unstable against one.", "The values with spin–orbit coupling rest on a further run, with no atom moved. All the others leave it out.", "The hull is built from a list of measured and predicted phases of these elements, in the same method. Most of those were relaxed by a learned potential and then loosely by DFT, which in a few left the potential's cell as it was.", "In our tests the cohesive energies of 22 transition metals missed by 0.4 eV per atom on average, and a compound carries its elements' errors in proportion.", "The states at the Fermi level are averaged over about 0.1 eV.", "A label such as Cu1 counts that element's sites, in the structure's order.", "The formation energy is relative to fcc Cu, fcc Ag and fcc Au.", "Our list of phases has no other structure of this formula, so none was compared."], "values": {"formation_energy_eV_per_atom": -0.015, "energy_above_hull_meV_per_atom": 49, "cohesive_energy_eV_per_atom": 3.47, "band_gap_eV": 0.0, "states_at_fermi_level_per_eV_per_atom": 0.27, "unenhanced_sommerfeld_coefficient_mJ_per_K2_per_mol_of_atoms": 0.63, "density_g_per_cm3": 14.17, "volume_Å3_per_atom": 15.55, "magnetic_order": "none", "formation_energy_with_spin_orbit_eV_per_atom": -0.022, "band_gap_with_spin_orbit_eV": 0.0, "states_at_fermi_level_with_spin_orbit_per_eV_per_atom": 0.27, "dimensions_of_bonding": 3, "is_polar": false, "nearest_neighbours_Å": {"Cu–Cu": 2.55, "Cu–Au": 2.67, "Cu–Ag": 2.74}, "neighbours": {"Cu1": "8 Au (2 at 2.78, 2 at 2.80 and 4 at 2.84 Å) and 4 Ag at 2.88 Å [cuboctahedron]", "Cu2": "3 Cu (1 at 2.55 and 2 at 3.00 Å), 6 Au at 2.67 to 2.88 Å and 3 Ag at 2.74 Å [cuboctahedron]", "Ag": "5 Cu (3 at 2.74 and 2 at 2.88 Å) and 7 Au at 2.80 to 2.86 Å [cuboctahedron]", "Au1": "6 Cu at 2.67 to 2.88 Å, 3 Au (1 at 2.78 and 2 at 2.87 Å) and 3 Ag (2 at 2.80 and 1 at 2.84 Å) [cuboctahedron]", "Au2": "4 Cu (1 at 2.73, 1 at 2.80 and 2 at 2.84 Å), 4 Ag (1 at 2.83, 1 at 2.84 and 2 at 2.86 Å) and 4 Au (2 at 2.83 and 2 at 2.87 Å) [cuboctahedron]"}, "lowest_mixture_of_other_formulas": [{"formula": "CuAgAu2", "space_group": "P4/mmm", "share_of_atoms": 0.667, "formation_energy_eV_per_atom": -0.069, "structure_is_from": "Alexandria"}, {"formula": "Cu3Au", "space_group": "Pm-3m", "share_of_atoms": 0.222, "formation_energy_eV_per_atom": -0.041, "structure_is_from": "the Materials Project"}, {"formula": "AgAu", "space_group": "P4/mmm", "share_of_atoms": 0.111, "formation_energy_eV_per_atom": -0.079, "structure_is_by_analogy": true}], "energy_above_that_mixture_meV_per_atom": 49}, "structure": {"cell": {"a": 8.874, "b": 4.081, "c": 8.289, "beta": 111.23}, "sites": [["Cu", "2a", 0, 0, 0], ["Cu", "4i", 0.346, 0, 0.4454], ["Ag", "4i", 0.319, 0, 0.7647], ["Au", "4i", 0.0231, 0, 0.3429], ["Au", "4i", 0.3384, 0, 0.1133]], "relaxed_in": "r²SCAN", "before_relaxation": {"source": "a calculated one from the Alexandria database", "space_group": "C2/m", "cell": {"a": 8.971, "b": 4.034, "c": 8.479, "beta": 108.54}, "sites": [["Cu", "2a", 0, 0, 0], ["Cu", "4i", 0.3427, 0, 0.4458], ["Ag", "4i", 0.3194, 0, 0.7662], ["Au", "4i", 0.0182, 0, 0.3423], ["Au", "4i", 0.3413, 0, 0.1109]]}}, "notes_on_the_results": {"notes": ["No lower state came from starting with parallel spins."]}, "run_times": {"relaxation_and_ground_state": ["The learned potential PET-MAD, first guess at the structure, which DFT may not use (9 atoms): 11 s on 4 vCPUs (AMD EPYC).", "r²SCAN single point, 2 runs (9 atoms): 14 s (72 k-points, spin-polarised) and 14 s (240 k-points, light settings) on 4 vCPUs (AMD EPYC).", "r²SCAN single point, 3 runs (9 atoms): from 10 s to 14 s (both of those: 240 k-points, spin-polarised, light settings) on 16 vCPUs (AMD EPYC), summing to 37 s.", "r²SCAN relaxation, 2 runs (9 atoms): 15 s (288 k-points, 6 steps) and 24 s (675 k-points, 7 steps) on 16 vCPUs (AMD EPYC).", "r²SCAN single point with band energies (9 atoms, 320 k-points, bands at 432 k-points): 19 s on 16 vCPUs (AMD EPYC).", "r²SCAN single point with density of states (9 atoms, 147 k-points, 1,176-point k-mesh for the density of states): 13 s on 16 vCPUs (AMD EPYC).", "r²SCAN+SOC single point with density of states (9 atoms, 147 k-points, 1,176-point k-mesh for the density of states): 45 s on 16 vCPUs (AMD EPYC).", "Together these used 43 vCPU-minutes."]}}